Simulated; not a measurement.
{"formula": "Rh5AgIn4", "space_group": "P4/mmm", "property": "optical response and colour of a metal", "method": {"name": "r²SCAN", "program": "dft", "known_error": "In our tests on 21 metals, its reflectance near 633 nm missed the measured one by 4 percentage points in the median, but by 19 to 28 in copper, TiN and AuAl₂, and in an earlier test by 38 in VN."}, "notes": ["The spectrum is that of independent particles, without local fields or spin–orbit coupling. The free electrons' damping isn't calculated, but taken as 0.1 eV. The transitions between bands are smeared by 0.1 eV, and their lifetimes, which would smooth peaks and dips, are left out.", "A reflectance is a flat surface's at normal incidence, and the colour is that of its mirror reflection in daylight. They and ε are means over polarisations. The film is free-standing and has that mean ε, and the sunlight is AM1.5G. The sphere is far smaller than the wavelength, and a value for a range is a mean over photon energy.", "The lowest plasmon is taken as the first energy at which ε₁ rises through zero with an ε₂ under 2, or under 5 if that zero is sharp. The strongest peak of energy loss can lie far higher. Over 8 eV ε₁ often grazes zero, so the plasmon can be many eV wide, and another zero could have counted. Its energy hasn't been tested against measurement."], "structure": {"cell": {"a": 3.201, "c": 15.885}, "sites": [["Rh", "1a", 0, 0, 0], ["Rh", "2g", 0, 0, 0.1996], ["Rh", "2g", 0, 0, 0.3969], ["Ag", "1d", 0.5, 0.5, 0.5], ["In", "2h", 0.5, 0.5, 0.1015], ["In", "2h", 0.5, 0.5, 0.3054]], "relaxed_in": "r²SCAN", "starting_structure": "a calculated one from the Alexandria database"}, "values": {"unscreened_plasma_energy_of_free_electrons_eV": 4.13, "least_unscreened_plasma_energy_over_polarisations_eV": 3.68, "polarisation_of_plasmon_and_onset": "across c", "lowest_plasmon_eV": 12.0, "interband_onset_eV": null, "reflectance_percent": {"450 nm": 48, "550 nm": 52, "633 nm": 54, "650 nm": 54}, "permittivity_at_633_nm": {"ε1": -2.2, "ε2": 17}, "interband_ε2": {"0.5 eV": 47, "0.75 eV": 33, "1 eV": 31, "1.25 eV": 27, "1.5 eV": 22, "2 eV": 17, "3 eV": 11, "5 eV": 8.5}, "plasmonic_quality_−ε1/ε2_at_633_nm": 0.13, "colour_CIELAB": {"L*": 77, "a*": -1, "b*": 4, "C*": 4}, "sunlight_absorbed_by_an_opaque_piece_percent": 43, "daylight_through_a_10_nm_film_percent": 28, "width_of_hyperbolic_range_eV": 0.0, "absorption_of_a_small_sphere_in_water_um2_per_um3": {"400 to 700 nm": 20, "700 to 1350 nm": 5.9}, "mean_interband_ε2_from_800_to_2500_nm": 30}, "ground_state": {"method": "r²SCAN", "program": "dft", "energy_above_hull_meV_per_atom": 40, "magnetic_order": "none"}, "notes_on_the_results": {"notes": ["The free electrons' plasma energy is 4.13 eV (4.3 across c and 3.7 along c). The plasmon is given for light polarised across c, where the crystal conducts best. That polarisation's ε₁ first rises through zero at 3.82 eV, but with an ε₂ of 6.0 that is too damped to count as a plasmon. The lowest zero that is sharp, or has little loss, is the plasmon at 12.00 eV.", "Up to 8 eV, the mean ε₂ of the transitions between bands has local peaks of 8.7 at 5.1 eV and 9.0 at 6.9 eV. For light polarised across c, the ε₂ of the transitions between bands is already over 1 at 0.3 eV, the lowest energy that is looked at, so no onset is given. A clear window, in which it stays under 1 just above the plasmon, is looked for only where the plasmon lies under 5 eV.", "At 633 nm, depending on the polarisation, it reflects 56% across c and 50% along c, a contrast of 6 points.", "Between 0.5 and 5 eV, a small sphere of it in water absorbs with its most prominent peak at 3.77 eV, where its cross-section for each volume is 49 μm² per μm³ and ε is −0.20 + 6.1i for the polarisation that absorbs most. The sphere's plasmon needs ε₁ near −3.5 and a small ε₂.", "From 2.05 eV to 2.54 eV, ε₁ is negative for one polarisation and positive for another, and that is the widest of several such stretches. But to count as hyperbolic it has to be larger in size than ε₂ in both, and no such range is 0.05 eV wide. Within that stretch it comes nearest at 2.20 eV, where ε is −3.4 + 17i across c and 1.4 + 15i along c."]}, "run_times": {"this_property": ["r²SCAN single point with independent-particle optics (10 atoms, 392 k-points, 154 bands, k·p interpolation between the k-points): 2.2 min on 4 vCPUs (AMD EPYC)."]}}